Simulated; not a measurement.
{"formula": "Rb2NaAuF6", "space_group": "I4/m", "property": "band gap", "method": {"name": "HSE06, without phonons or spin–orbit coupling, but for the values that name the coupling", "program": "dft", "known_error": "In our one test on a compound with trivalent Cu, Ag or Au, the mixed-valent AgO, HSE06's gap was a few tenths of an eV narrower than the measured one, though it often overstates other metals' gaps between d levels."}, "notes": ["If this gap lies between the filled and the empty d levels of Au, excitations within that shell can absorb light far below it.", "HSE06's band edges were sought on its k-mesh, at points where the ground state's bands lie at or near their edges, and where its own levels pointed to a narrower gap. So a place that symmetry doesn't fix is usually taken from those bands, and is only rough.", "The change that spin–orbit coupling makes to the gap is from HSE06 made self-consistent with it.", "Coordinates of k are in the reciprocal axes of the conventional cell."], "values": {"band_gap_eV": 3.43, "gap_type": "indirect", "valence_top_at": "near k = (0.03, 0.03, 0.28)", "conduction_bottom_at": "zone-boundary point k = (0.5, 0.5, 0.5)", "least_direct_gap_eV": 3.47, "least_direct_gap_at": "zone-boundary point k = (0.5, 0.5, 0.5)", "band_gap_with_spin_orbit_eV": 3.49, "gap_type_with_spin_orbit": "indirect, but nearly direct", "least_direct_gap_with_spin_orbit_eV": 3.52}, "structure": {"cell": {"a": 5.81, "c": 9.942}, "sites": [["Rb", "4d", 0, 0.5, 0.25], ["Na", "2a", 0, 0, 0], ["Au", "2b", 0, 0, 0.5], ["F", "4e", 0, 0, 0.2237], ["F", "8h", 0.2146, 0.3275, 0]], "relaxed_in": "r²SCAN", "starting_structure": "a calculated one from the Open Quantum Materials Database"}, "ground_state": {"method": "r²SCAN", "program": "dft", "energy_above_hull_meV_per_atom": 16, "band_gap_eV": 1.87, "band_gap_with_spin_orbit_eV": 1.9, "magnetic_order": "none"}, "notes_on_the_results": {"notes": ["In hindsight, the test on AgO probably shows no error of HSE06's."]}, "run_times": {"this_property": ["HSE06 single point with band energies, 2 runs (10 atoms, bands at 2 k-points): 15 s (3×3×3 k-mesh) and 18 s (4×4×4 k-mesh) on 16 vCPUs (Intel Xeon).", "HSE06+SOC single point with band energies (10 atoms, 3×3×3 k-mesh, bands at 2 k-points): 61 s on 16 vCPUs (Intel Xeon).", "Together these used 25 vCPU-minutes."]}}